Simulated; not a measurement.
{"formula": "MgAl2O4", "space_group": "Fd-3m", "property": "the gap and the moments in a hybrid functional", "method": {"name": "a hybrid functional, starting from the crystal as relaxed in r²SCAN", "program": "dft", "settings": {"hybrid": "B3LYP"}, "run_in": "B3LYP", "as_run": ["The DFT code calculated the crystal as relaxed in r²SCAN, with no atom moved, in B3LYP, which has 20% exact exchange at every range, with parameters fitted to molecules."], "in_general": "Bands and any moments are made self-consistent in the hybrid from the ground state's magnetic order, with atoms held and without spin–orbit coupling. The less a crystal screens, the more exact exchange it needs. In our tests against 125 nonmagnetic solids' measured gaps, HSE06 was mostly nearer where PBE0 gave under 5 eV, which averaged 0.5 too wide. PBE0 was nearer above. Beyond 6.5 eV both fell short. The DFT code gives the levels and the moments, and our own scripts find the band edges among them."}, "notes": ["The DFT code calculated the crystal as relaxed in r²SCAN, with no atom moved, in B3LYP, which has 20% exact exchange at every range, with parameters fitted to molecules."], "values": {"band_gap_by_B3LYP_in_eV": 7.67}, "structure": {"origin_choice": 2, "cell": {"a": 8.084}, "sites": [["Mg", "8a", 0.125, 0.125, 0.125], ["Al", "16d", 0.5, 0.5, 0.5], ["O", "32e", 0.2636, 0.2636, 0.2636]], "relaxed_in": "r²SCAN", "starting_structure": "a measured one from the Crystallography Open Database"}, "notes_on_the_results": {"notes": ["Band gap (B3LYP): 7.67 eV, indirect, from a point near k = (0.24, 0.24, 0.05) to Γ. At their nearest, the two edges' k-points lie 0.26 Å⁻¹ apart. The least direct gap is 7.68 eV, at Γ. r²SCAN's own gap is 6.20 eV, and its least direct gap is 6.21 eV. Here k is in the reciprocal axes of the conventional cell."]}, "run_times": {"this_calculation": ["B3LYP single point with band energies (14 atoms, 4×4×4 k-mesh, bands at 1 k-point): 8 s on 16 vCPUs (Intel Xeon)."]}}